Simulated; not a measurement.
{"formula": "SrCuCr2O8", "space_group": "P-1", "property": "magnetic ground state among collinear orders", "method": {"name": "r²SCAN+U (U = 3 eV on Cu and 1 eV on Cr)", "program": "dft", "known_error": "It can choose the wrong order, or give one to a crystal that really has none, and on three antiferromagnets of divalent Cu in our tests, r²SCAN with a U made the strongest coupling 1.3 to 1.9 times the measured one. Its competing phases and elements may have used any of our builds. Put on one zero, their energies agreed within 0.13 meV per atom in nine of ten, but about one magnetic run in fifty ended in another state."}, "notes": ["The moments are spins alone, and a site's is that within a sphere whose radius is about 0.4 of its atom's shortest bond.", "A label such as O4 counts that element's sites, in the structure's order.", "In our tests on ten oxides and oxychlorides of divalent Cu, the gap in r²SCAN with a U missed measured ones by 0.4 eV on average, and was from 1.0 too narrow to 0.4 too wide.", "With a U, an order of the d orbitals can distort a crystal far more than it really does."], "caution": "Some of these results are doubtful; see the notes after them.", "structure": {"cell": {"a": 4.874, "b": 4.896, "c": 7.571, "alpha": 71.36, "beta": 87.84, "gamma": 62.09}, "sites": [["Sr", "1a", 0, 0, 0], ["Cu", "1f", 0.5, 0, 0.5], ["Cr", "2i", 0.2621, 0.4893, 0.7397], ["O", "2i", 0.0711, 0.4834, 0.3119], ["O", "2i", 0.2428, 0.8562, 0.6713], ["O", "2i", 0.3341, 0.3423, 0.9698], ["O", "2i", 0.4529, 0.7812, 0.3368]], "relaxed_in": "r²SCAN+U (U = 3 eV on Cu and 1 eV on Cr)", "starting_structure": "a calculated one from the Alexandria database"}, "values": {"magnetic_order": "ferromagnetic", "kind_of_order_is_decided_in_this_method": false, "net_moment_μB_per_formula_unit": 1.0, "magnetisation_T": 0.078, "site_moments_μB": {"Cu": 0.72, "O4": 0.05, "O2": 0.04}, "list_of_orders": [{"order": "spins opposed in none of the Cu–Cu pairs at 4.87 Å, none at 4.90 Å and all at 7.57 Å", "energy_meV_per_magnetic_atom": 0.0}, {"order": "parallel spins", "energy_meV_per_magnetic_atom": 0}, {"order": "spins opposed in all of the Cu–Cu pairs at 4.87 Å, none at 4.90 Å and all at 7.57 Å", "energy_meV_per_magnetic_atom": 0.3}, {"order": "spins opposed in all of the Cu–Cu pairs at 4.87 Å, none at 4.90 Å and none at 7.57 Å", "energy_meV_per_magnetic_atom": 0.3}]}, "ground_state": {"method": "r²SCAN+U", "program": "dft", "energy_above_hull_meV_per_atom": 60}, "notes_on_the_results": {"notes": ["By their coarse meshes of k-points, the list's energies can be several meV off.", "The lowest orders that were compared lie within 1 meV per magnetic atom of each other, so in this method the crystal would order only below about 10 K, if at all, unless other pairs of spins couple more strongly.", "The crystal's relaxation began in space group R-3 with 12 atoms in the primitive cell, and didn't keep that symmetry.", "The magnetic order is undecided, since the lowest states are too close to rank with confidence. One of them has opposed spins and no net moment, and the values are for another.", "This is the lowest state found from nine collinear starts. The list's distances and energies, per Cu, are from rougher runs with fewer k-points, on the structure relaxed from parallel spins. With the full k-points, and relaxed only where that promised a gain, the best other state lies within 0.1 meV per Cu of it. In the rougher runs, an opposed order at +0.7 meV per Cu has a gap in r²SCAN+U that is 0.15 eV wider than parallel spins'. The list leaves out further states, from +0.7 up.", "The electrons with a U may settle in several states, and this is the lowest that a search found in this cell. The orbitals with a U have less symmetry than the starting structure, and the atoms were free to follow. A run that starts from free atoms' orbitals, with high parallel spins, ends instead in a metal. That lies 25 meV per atom above the lowest state that a search of the orbitals finds, with both on a starting guess that a learned potential had relaxed and DFT hadn't."]}}